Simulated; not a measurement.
{"formula": "Fe4CoPtSi2", "space_group": "P-4m2", "property": "magnetic ground state among collinear orders", "method": {"name": "r²SCAN", "program": "dft", "known_error": "On metals of V to Ni other than oxides and halides in our tests, it told rightly whether a magnet has a net moment or is an antiferromagnet in 82 of 96, made strong magnets' net moments 14% too large on average, and gave moments to 13 of 22 that have no magnetic order. Its competing phases and elements may have used any of our builds. Put on one zero, their energies agreed within 0.13 meV per atom in nine of ten, but about one magnetic run in fifty ended in another state."}, "notes": ["The moments are spins alone, and a site's is that within a sphere whose radius is about 0.4 of its atom's shortest bond.", "A label such as Fe1 counts that element's sites, in the structure's order.", "The values with spin–orbit coupling rest on a further run, with no atom moved and the spins started along c. All the others leave it out.", "The polarisation is averaged over about 0.1 eV.", "Moments that are too large can reverse the polarisation's sign, as they do in iron.", "r²SCAN puts the magnetic metals Cr, Fe and Co too low in energy beside many of their compounds, so one that has been made can seem unstable, most of all where that element is among its competing phases.", "In our tests r²SCAN made most magnetic metals' net moments too large, a few by over half. A weak moment can be several times too large, and even a large one may not be real."], "caution": "Some of these results are doubtful; see the notes after them.", "values": {"magnetic_order": "ferromagnetic", "kind_of_order_is_decided_in_this_method": true, "net_moment_μB_per_formula_unit": 11.01, "magnetisation_T": 1.37, "site_moments_μB": {"Fe1": 1.93, "Fe2": 2.05, "Fe3": 2.94, "Co": 1.4, "Pt": 0.22, "Si": -0.05}, "spin_polarisation_at_fermi_level_percent": 86, "with_spin_orbit": {"sizes_of_spin_moments_μB": {"Fe": {"from": 1.94, "to": 2.94}, "Co": 1.41, "Pt": 0.22}, "net_spin_moment_μB_per_formula_unit": 11.0}, "without_it_on_the_same_k_points": {"sizes_of_spin_moments_μB": {"Fe": {"from": 1.94, "to": 2.94}, "Co": 1.42, "Pt": 0.22}, "net_spin_moment_μB_per_formula_unit": 11.01}, "list_of_orders": [{"order": "parallel spins", "energy_meV_per_magnetic_atom": 0}, {"order": "spins opposed in none of the Fe1–Fe3 pairs at 2.42 Å, half of the Fe2–Fe3 pairs at 2.55 Å and none of the Co–Fe1 pairs at 2.85 Å", "energy_meV_per_magnetic_atom": 99}, {"order": "spins opposed in 1/4 of the Fe1–Fe3 pairs at 2.42 Å, 1/4 of the Fe2–Fe3 pairs at 2.55 Å and half of the Co–Fe1 pairs at 2.85 Å", "energy_meV_per_magnetic_atom": 137}, {"order": "spins opposed in all of the Fe1–Fe3 pairs at 2.42 Å, all of the Fe2–Fe3 pairs at 2.55 Å and all of the Co–Fe1 pairs at 2.85 Å", "energy_meV_per_magnetic_atom": 380}]}, "structure": {"cell": {"a": 4.036, "c": 5.763}, "sites": [["Fe", "1a", 0, 0, 0], ["Fe", "1c", 0.5, 0.5, 0.5], ["Fe", "2g", 0, 0.5, 0.2309], ["Co", "1b", 0.5, 0.5, 0], ["Pt", "1d", 0, 0, 0.5], ["Si", "2g", 0, 0.5, 0.762]], "relaxed_in": "r²SCAN", "starting_structure": "a calculated one from the Open Quantum Materials Database"}, "ground_state": {"method": "r²SCAN", "program": "dft", "energy_above_hull_meV_per_atom": 37}, "notes_on_the_results": {"notes": ["By their coarse meshes of k-points, the list's energies can be several meV off.", "This is the lowest state found from 21 collinear starts. The list's distances and energies, per Fe or Co atom, are from rougher runs with fewer k-points, on the structure relaxed from parallel spins. With the two compared states relaxed and with the full k-points, the best other state lies 88 meV per Fe or Co atom higher. The list leaves out further states, from +150 up.", "The minority spin has a gap of 0.34 eV, with the Fermi level within 0.05 eV of its lower edge."]}}